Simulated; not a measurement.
{"formula": "V3(PO4)4", "space_group": "P2_1/c", "property": "refractive index and optical absorption", "method": {"name": "r²SCAN+U by independent particles, moved to HSE06's gap, without excitons, local fields, phonons or spin–orbit coupling", "program": "dft", "known_error": "We have no test on magnets, and in our tests on 54 other crystals with direct gaps over 1.2 eV, it missed the refractive index measured below the gap by 3% on average."}, "notes": ["The onsets share the error of HSE06's gap. In our tests on seven magnetic oxides of Ti or V, HSE06's gap was 0.9 to 2.2 eV wider than the measured one.", "Coordinates of k are in the reciprocal axes of the conventional cell.", "The remaining notes are on the crystal's structure and ground state.", "r²SCAN+U can choose the wrong magnetic order, or give one to a crystal that really has none.", "A U can give moments to a compound with one d electron that really has none, as it does the metal SrVO₃, and VO₂, whose ions really pair."], "caution": "Some of these results are doubtful; see the notes after them.", "values": {"refractive_index_at_long_wavelengths": 1.9, "electronic_permittivity": 3.61, "refractive_index_at_589_nm": 1.99, "refractive_index_at_589_nm_by_polarisation": {"at 46° from c": 1.96, "along b": 1.97, "at 22° from a": 2.04}, "birefringence_at_long_wavelengths": 0.087, "birefringence_at_589_nm": 0.08, "abbe_number": null, "onset_of_direct_absorption_at_1_per_μm_eV": 2.69, "onset_above_band_gap_eV": 0.18, "onset_of_direct_absorption_at_10_per_μm_eV": 4.1, "direct_absorption_at_589_nm_per_μm": 0, "efficiency_of_an_ideal_solar_cell_0.5_μm_thick_by_direct_absorption_percent": 8.1}, "structure": {"cell": {"a": 8.216, "b": 5.053, "c": 15.248, "beta": 114.4}, "sites": [["V", "2a", 0, 0, 0], ["V", "4e", 0.3197, 0.1026, 0.3028], ["P", "4e", 0.0312, 0.5027, 0.1461], ["P", "4e", 0.4289, 0.074, 0.1184], ["O", "4e", 0.0285, 0.7034, 0.935], ["O", "4e", 0.0633, 0.7241, 0.6146], ["O", "4e", 0.1247, 0.0157, 0.3208], ["O", "4e", 0.1987, 0.0836, 0.7318], ["O", "4e", 0.2467, 0.0999, 0.0351], ["O", "4e", 0.41, 0.0415, 0.2153], ["O", "4e", 0.4528, 0.6934, 0.8768], ["O", "4e", 0.4844, 0.1866, 0.8949]], "relaxed_in": "r²SCAN+U (U = 1 eV on V)", "starting_structure": "a calculated one from the Materials Project"}, "ground_state": {"method": "r²SCAN+U", "program": "dft", "energy_above_hull_meV_per_atom": 23, "magnetic_order": "ferromagnetic"}, "notes_on_the_results": {"notes": ["Every transition is moved up by 1.59 eV, which makes the least direct gap 2.69 eV, as in HSE06. The band gap in HSE06 is 2.50 eV, and without phonons nothing is absorbed between the two.", "The transition across r²SCAN+U's least direct gap, at the zone-boundary point k = (0.5, 0.5, 0), is weak: its Kane energy 2|p|²/m is 0.04 eV, as a mean over polarisations. Several states lie at each end, and the Kane energy is summed over those at one end. The first transition at that point whose mean Kane energy is 1 eV or more lies 2.50 eV higher.", "The polarisations' onsets lie close together: their spread, from where one reaches 1 per μm to where all do, is 0.02 eV.", "Up to 10 eV, the mean ε₂, smoothed by 0.1 eV, has peaks of 0.72 at 2.8 eV, 3.0 at 5.2 eV and 3.0 at 6.5 eV.", "The mean index rises by 0.1228 from 656 to 486 nm, for an Abbe number of 8.1, which doesn't count, since the crystal absorbs at or near those wavelengths.", "Sunlight (AM1.5G) offers 6.1 mA/cm² above the band gap of 2.50 eV, of which a film 500 nm thick on a mirror, with no reflection at its front, absorbs 4.0 by direct transitions. With only the radiative loss of a perfect absorber with that gap, a film's efficiency would be 8.1%. That is as uncertain as the absorption near the edge.", "The shift exceeds the gap that it corrects, so the strength of the absorption near the edge is uncertain. Where that absorption is strong, the index is uncertain too, even at long wavelengths. In a magnet one shift for all transitions is crude, and those within an ion's own shell, which colour many such crystals, are missing."]}, "run_times": {"this_property": ["HSE06 single point with band energies (46 atoms, 18 k-points, bands at 9 k-points, spin-polarised): 2.4 min on 32 vCPUs (AMD EPYC).", "r²SCAN+U single point with independent-particle optics (46 atoms, 80 k-points, 40-point k-mesh for the optics, 316 bands, k·p interpolation between the k-points, spin-polarised): 2.5 min on 16 vCPUs (AMD EPYC).", "r²SCAN+U single point with independent-particle optics (46 atoms, 80 k-points, 1 k-point for the optics, 88 empty bands, spin-polarised): 2.8 min on 16 vCPUs (AMD EPYC).", "Together these used 2.7 vCPU-hours."]}}